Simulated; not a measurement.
{"formula": "NaTl2RhF6", "space_group": "Fm-3m", "property": "relaxed structure and formation energy", "method": {"name": "r²SCAN", "program": "our DFT code", "known_error": "On oxides and halides in our tests, it missed measured formation enthalpies by 0.07 eV per atom and volumes by 1% on average. Its competing phases and elements may have used one too. Put on one zero, their energies agreed within 0.13 meV per atom in nine of ten, but about one magnetic run in fifty ended in another state."}, "notes": ["A learned potential took the relaxation's first steps, and DFT finished it. No distortion of lower symmetry was looked for, except any that an order of spins or orbitals brings, so the crystal may be unstable against one.", "The values with spin–orbit coupling rest on a further run, with no atom moved. All the others leave it out. In our tests on six compounds, our DFT code and VASP differed by 0.01 eV per atom on average in the coupling's effect on the formation energy.", "The hull is built from a list of measured and predicted phases of these elements, in the same method. Most of those were relaxed by a learned potential and then loosely by DFT, which in a few left the potential's cell as it was.", "In our tests the cohesive energies of 22 transition metals missed by 0.4 eV per atom on average, and a compound carries its elements' errors in proportion.", "Without spin–orbit coupling, which lowers free atoms of Tl, Pb, Bi and Po, the cohesive energy is too high.", "The formation energy is relative to bcc Na, hcp Tl, fcc Rh and F₂ molecules.", "Our list of phases has no other structure of this formula, so none was compared.", "In our tests on compounds of Rh, Ir, Pd, Pt or Au with oxygen or a halogen, the gap in r²SCAN was typically 30 to 50% narrower than HSE06's, which may itself be too wide.", "With spin–orbit coupling a gap in r²SCAN is usually too narrow, so it needn't be nearer the real one than the gap without."], "structure": {"cell": {"a": 8.484}, "sites": [["Na", "4a", 0, 0, 0], ["Tl", "8c", 0.25, 0.25, 0.25], ["Rh", "4b", 0.5, 0.5, 0.5], ["F", "24e", 0.2657, 0, 0]], "relaxed_in": "r²SCAN", "before_relaxation": {"source": "a measured one from the Crystallography Open Database", "space_group": "Fm-3m", "cell": {"a": 8.526}, "sites": [["Na", "4a", 0, 0, 0], ["Tl", "8c", 0.25, 0.25, 0.25], ["Rh", "4b", 0.5, 0.5, 0.5], ["F", "24e", 0.267, 0, 0]]}}, "values": {"formation_energy_eV_per_atom": -2.186, "energy_above_hull_meV_per_atom": 0, "cohesive_energy_eV_per_atom": 3.78, "band_gap_eV": 2.39, "gap_is_direct": false, "least_direct_gap_eV": 2.4, "density_g_per_cm3": 7.06, "volume_Å3_per_atom": 15.27, "magnetic_order": "none", "formation_energy_with_spin_orbit_eV_per_atom": -2.148, "band_gap_with_spin_orbit_eV": 2.24, "least_direct_gap_with_spin_orbit_eV": 2.24, "dimensions_of_bonding": 3, "is_polar": false, "nearest_neighbours_Å": {"Rh–F": 1.99, "Na–F": 2.25, "Tl–F": 3.0}, "neighbours": {"Na": "6 F at 2.25 Å [NaF₆ octahedron]", "Tl": "12 F at 3.00 Å [TlF₁₂ cuboctahedron]", "Rh": "6 F at 1.99 Å [RhF₆ octahedron]", "F": "1 Rh at 1.99 Å, 1 Na at 2.25 Å and 4 Tl at 3.00 Å"}, "shortest_distances_of_other_pairs_Å": {"Na–Tl": 3.67, "Tl–Rh": 3.67}, "lowest_mixture_of_other_formulas": [{"formula": "Tl3RhF6", "space_group": "C2/m", "share_of_atoms": 0.667, "formation_energy_eV_per_atom": -1.935, "structure_is_by_analogy": true}, {"formula": "Na3RhF6", "space_group": "P2_1/c", "share_of_atoms": 0.333, "formation_energy_eV_per_atom": -2.582, "structure_is_by_analogy": true}], "energy_above_that_mixture_meV_per_atom": -35}, "measured": ["Measured at an unlisted temperature: a = 8.526 Å (Wilhelm and Hoppe, Zeitschrift für anorganische und allgemeine Chemie 414, 91, 1975; COD 1539955). The relaxed volume is 1.5% smaller. In the measured cell, the relaxed fractional coordinates put every atom within 0.02 Å of its measured place.", "Measured: density 7 g/cm³ (elpasolite, powder).", "Measured: volume 15.49 Å³/atom (diffraction)."], "notes_on_the_results": {"notes": ["The relaxed crystal is itself among the listed phases, one from the Materials Project, and the Materials Project or the COD lists a sample in its space group.", "No moments survive from a start with parallel spins.", "The band gap is indirect, from a point near k = (0.81, 0.33, 0.33) to X. The least direct gap lies at X. Here k is in the reciprocal axes of the conventional cell."]}, "run_times": {"relaxation_and_ground_state": ["Our DFT code, r²SCAN single point, 2 runs (10 atoms, 4×4×4 k-mesh): 5 s and 7 s (spin-polarised) on 4 vCPUs (AMD EPYC).", "Our DFT code, r²SCAN relaxation, 2 runs (10 atoms): 7 s (7×7×7 k-mesh, 2 steps) and 8 s (4×4×4 k-mesh, 4 steps) on 4 vCPUs.", "Our DFT code, r²SCAN single point with band energies, 2 runs (10 atoms, 4×4×4 k-mesh): 7 s (bands at 25 k-points) and 8 s (bands at 34 k-points) on 4 vCPUs (AMD EPYC).", "Our DFT code, r²SCAN+SOC single point with band energies (10 atoms, 4×4×4 k-mesh, bands at 9 k-points): 10 s on 4 vCPUs (AMD EPYC).", "Our DFT code, r²SCAN+SOC single point with band energies (10 atoms, 4×4×4 k-mesh, with a search for the band edges over many further k-points): 6 s on 16 vCPUs (AMD EPYC).", "Together these used 5.1 vCPU-minutes."]}}